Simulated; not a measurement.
{"formula": "KCaCuH4", "space_group": "P2_1/m", "property": "electric field gradients and quadrupole couplings", "method": {"name": "r²SCAN", "program": "dft", "known_error": "In our tests on 74 crystals, 83 quadrupole couplings of various elements lay typically 10% from the measured ones, and within 25% four times in five, though small ones can be far off."}, "notes": ["The gradients are for atoms at rest. Vzz is the tensor's principal value of largest size. A coupling is the size of eQVzz/h, for the isotope's tabulated quadrupole moment Q (Stone, IAEA, INDC(NDS)-0833, 2021). A site's number counts its element's sites in the structure's order.", "Our tests had no ²H.", "The remaining notes are on the crystal's structure and ground state.", "The gap in r²SCAN is typically 20 to 30% too narrow, by our tests."], "caution": "Some of these results are doubtful; see the notes after them.", "values": {"sites": {"K": {"Vzz_1e21_V_per_m2": -1.66, "asymmetry": 0.92, "isotope": "39K", "quadrupole_coupling_size_MHz": 2.42, "highest_NQR_line_MHz": 1.37}, "Ca": {"Vzz_1e21_V_per_m2": -1.24, "asymmetry": 0.12, "isotope": "43Ca", "quadrupole_coupling_size_MHz": 1.22, "highest_NQR_line_MHz": 0.262}, "Cu": {"Vzz_1e21_V_per_m2": -2.29, "asymmetry": 0.68, "Vzz_axis": "towards a neighbouring H", "isotope": "63Cu", "quadrupole_coupling_size_MHz": 12.2, "highest_NQR_line_MHz": 6.55}, "H1": {"Vzz_1e21_V_per_m2": 0.64, "asymmetry": 0.12, "isotope": "2H", "quadrupole_coupling_size_MHz": 0.044, "highest_NQR_line_MHz": 0.035}, "H2": {"Vzz_1e21_V_per_m2": 0.69, "asymmetry": 0.27, "isotope": "2H", "quadrupole_coupling_size_MHz": 0.048, "highest_NQR_line_MHz": 0.039}, "H3": {"Vzz_1e21_V_per_m2": 0.63, "asymmetry": 0.19, "isotope": "2H", "quadrupole_coupling_size_MHz": 0.044, "highest_NQR_line_MHz": 0.035}}}, "structure": {"cell": {"a": 5.214, "b": 5.3, "c": 7.406, "beta": 97.08}, "sites": [["K", "2e", 0.2386, 0.25, 0.3994], ["Ca", "2e", 0.7194, 0.25, 0.9801], ["Cu", "2e", 0.2002, 0.25, 0.8153], ["H", "2e", 0.1888, 0.25, 0.033], ["H", "2e", 0.9155, 0.25, 0.7058], ["H", "4f", 0.3814, 0.0119, 0.7792]], "relaxed_in": "r²SCAN", "starting_structure": "a calculated one from the Alexandria database"}, "ground_state": {"method": "r²SCAN", "program": "dft", "energy_above_hull_meV_per_atom": 0, "magnetic_order": "none"}, "notes_on_the_results": {"notes": ["By Löwdin's projections, Cu's d orbitals hold 9.75 electrons, and dxy + dx²−y² − (dxz + dyz)/2 − dz² is +0.01, with z along the axis of Vzz. These counts move charge from anions to cations, so they compare only between sites with like neighbours, and to about 0.03 electron. A positive imbalance makes Vzz more positive, but uneven p orbitals, which aren't counted, often outweigh it.", "Where the asymmetry is near 1, Vzz's sign and axis say little."]}, "run_times": {"this_property": ["r²SCAN single point with electric field gradients (14 atoms, 200 k-points): 33 s on 4 vCPUs (Intel Xeon).", "r²SCAN single point (14 atoms, 200 k-points): 30 s on 4 vCPUs (Intel Xeon).", "Together these used 4.2 vCPU-minutes."]}}